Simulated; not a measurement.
{"formula": "SrIn2O4", "space_group": "Pnma", "property": "spin–orbit splittings at the band edges", "method": {"name": "r²SCAN with spin–orbit coupling", "program": "dft", "known_error": "In our tests on 11 semiconductors with no atom heavier than tellurium, r²SCAN's split-off energies were typically 5% under the measured ones (in Carrier and Wei, arXiv:cond-mat/0403409), while its gaps are usually too narrow, and its spin splittings have had only one test against measurement (Sakano et al., arXiv:1205.3005)."}, "notes": ["The bands, and so the gap, were made self-consistent with spin–orbit coupling, with no atom moved.", "The crystal has an inversion, which with time reversal keeps every level twofold, so no band's spins are split.", "Coordinates of k are in the reciprocal axes of the conventional cell.", "The remaining notes are on the crystal's structure and ground state.", "The gap in r²SCAN is typically 20 to 30% too narrow, by our tests."], "structure": {"cell": {"a": 9.85, "b": 3.276, "c": 11.531}, "sites": [["Sr", "4c", 0.2442, 0.25, 0.1526], ["In", "4c", 0.0695, 0.25, 0.3887], ["In", "4c", 0.0812, 0.25, 0.8939], ["O", "4c", 0.0805, 0.25, 0.5745], ["O", "4c", 0.2933, 0.25, 0.8334], ["O", "4c", 0.3792, 0.25, 0.5211], ["O", "4c", 0.4774, 0.25, 0.2828]], "relaxed_in": "r²SCAN", "starting_structure": "a measured one from the Crystallography Open Database"}, "values": {"r²SCAN_gap_without_the_coupling_eV": 2.59, "r²SCAN_gap_with_the_coupling_eV": 2.59, "valence_top_at": "near k = (0, 0.19, 0.42)", "conduction_bottom_at": "Γ", "valence_spin_splitting_meV": 0, "valence_spin_splitting_coefficient_α_eV_Å": 0, "conduction_spin_splitting_meV": 0, "conduction_spin_splitting_coefficient_α_eV_Å": 0}, "measured": ["Measured: band gap 3.6 eV (tunnel structure)."], "ground_state": {"method": "r²SCAN", "program": "dft", "energy_above_hull_meV_per_atom": 0, "magnetic_order": "none"}, "notes_on_the_results": {"notes": ["Without the coupling, neither edge is a threefold level that lies clear of the other bands, so no split-off energy is given."]}, "run_times": {"this_property": ["r²SCAN+SOC single point with band energies (28 atoms, 24 k-points, with a search for the band edges): 15 min on 16 vCPUs (AMD EPYC)."]}}